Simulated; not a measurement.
{"formula": "Zr3Ni8In", "space_group": "R3m", "property": "Bader charges", "method": {"name": "r²SCAN, with Bader's analysis of the density", "program": "our DFT code", "known_error": "In our tests on over 100 crystals, our DFT code's and VASP's mean charges of an element differed by 0.01 e in the median, and by about 0.3 e at most, in perchlorates, where our DFT code's match a calculation with all the electrons."}, "notes": ["Sites are numbered by element in the order of the structure's list, and are given only where an element's atoms differ by 0.05 e or more.", "A Bader charge is not an oxidation state: in a salt it's usually smaller, and in an alloy it also counts how the atoms share the space.", "Our own script averages the atoms' charges, and gives any maximum of the density on a bond between two like atoms of a non-metal or metalloid to those atoms.", "Electrons between the atoms, as in an electride, count as an atom's unless the density has a maximum there."], "caution": "The crystal's structure or ground state is in some doubt; see the notes after the results.", "values": {"mean_charges_e": {"Zr": 1.51, "Ni": -0.59, "In": 0.15}, "charges_of_unlike_sites_e": {"Zr1": 1.53, "Zr2": 1.48, "Zr3": 1.52, "Ni1": -0.5, "Ni2": -0.64, "Ni3": -0.63, "Ni4": -0.55}, "mean_basin_volumes_Å3": {"Zr": 13.5, "Ni": 13.3, "In": 17.0}}, "structure": {"cell": {"a": 4.869, "c": 23.914}, "sites": [["Zr", "3a", 0, 0, 0], ["Zr", "3a", 0, 0, 0.1261], ["Zr", "3a", 0, 0, 0.5087], ["Ni", "3a", 0, 0, 0.3161], ["Ni", "3a", 0, 0, 0.8166], ["Ni", "9b", 0.1653, 0.8347, 0.4016], ["Ni", "9b", 0.1683, 0.8317, 0.8986], ["In", "3a", 0, 0, 0.6326]], "relaxed_in": "r²SCAN", "starting_structure": "a calculated one from the Alexandria database"}, "ground_state": {"method": "r²SCAN", "program": "our DFT code", "energy_above_hull_meV_per_atom": 32, "magnetic_order": "ferromagnetic", "kind_of_order_is_decided_in_this_method": false}, "notes_on_the_results": {"notes": ["The remaining notes are on the crystal's structure and ground state.", "The magnetic order is undecided, since the lowest states are too close to rank with confidence. DFT often gives a metal weak moments that the real one lacks, so this one's may not be real."]}, "run_times": {"this_property": ["Our DFT code, r²SCAN single point with Bader charges (12 atoms, 500 k-points, spin-polarised): 53 s on 16 vCPUs (AMD EPYC)."]}}